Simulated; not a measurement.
{"formula": "RbMn(PO4)2", "space_group": "P-1", "property": "magnetic ground state among collinear orders", "method": {"name": "r²SCAN+U (U = 1.7 eV on Mn)", "program": "dft", "known_error": "On oxides and halides with a U in our tests, it told rightly whether a magnet has a net moment or is an antiferromagnet in 158 of 184, missed measured ordered moments by 0.3 μB on average, and gave an order to 10 of 11 that really have none. Its competing phases and elements may have used any of our builds. Put on one zero, their energies agreed within 0.13 meV per atom in nine of ten, but about one magnetic run in fifty ended in another state."}, "notes": ["The moments are spins alone, and a site's is that within a sphere whose radius is about 0.4 of its atom's shortest bond.", "A label such as O4 counts that element's sites, in the structure's order.", "In our tests on oxides, the gap in r²SCAN with a U missed measured ones by 0.5 eV on average, and was about as often too wide as too narrow."], "caution": "Some of these results are doubtful; see the notes after them.", "structure": {"cell": {"a": 4.713, "b": 4.751, "c": 8.533, "alpha": 87.01, "beta": 88.11, "gamma": 60.48}, "sites": [["Rb", "1a", 0, 0, 0], ["Mn", "1b", 0, 0, 0.5], ["P", "2i", 0.3515, 0.35, 0.3106], ["O", "2i", 0.0698, 0.679, 0.3594], ["O", "2i", 0.3186, 0.693, 0.6376], ["O", "2i", 0.3226, 0.0595, 0.3915], ["O", "2i", 0.337, 0.3174, 0.1374]], "relaxed_in": "r²SCAN+U (U = 1.7 eV on Mn)", "starting_structure": "a calculated one from the Open Quantum Materials Database"}, "values": {"magnetic_order": "ferromagnetic", "kind_of_order_is_decided_in_this_method": true, "net_moment_μB_per_formula_unit": 2.0, "magnetisation_T": 0.14, "site_moments_μB": {"Mn": 2.6, "O4": -0.14, "O3": -0.24}, "list_of_orders_from_another_structure_or_filling": [{"order": "parallel spins", "energy_meV_per_magnetic_atom": 0}, {"order": "spins opposed in none of the Mn–Mn pairs at 4.71 Å, none at 4.75 Å and all at 8.53 Å", "energy_meV_per_magnetic_atom": 1.2}, {"order": "spins opposed in none of the Mn–Mn pairs at 4.71 Å, all at 4.75 Å and none at 8.53 Å", "energy_meV_per_magnetic_atom": 6.2}, {"order": "spins opposed in all of the Mn–Mn pairs at 4.71 Å, all at 4.75 Å and none at 8.53 Å", "energy_meV_per_magnetic_atom": 169}]}, "ground_state": {"method": "r²SCAN+U", "program": "dft", "energy_above_hull_meV_per_atom": 92}, "notes_on_the_results": {"notes": ["By their coarse meshes of k-points, the list's energies can be several meV off.", "The runs in the list of orders had another structure, spin state or filling of the orbitals than the ground state, so their energies don't measure the coupling of its spins.", "The crystal's relaxation began in space group P-3 with 12 atoms in the primitive cell, and didn't keep that symmetry.", "This is the lowest state found from 17 collinear starts. The list's distances and energies, per Mn, are from rougher runs with fewer k-points, on one structure close to the final one. With the two compared states relaxed and with the full k-points, the best other state lies 1.2 meV per Mn higher. The list leaves out further states, from +173 up.", "The starting structure's symmetry leaves electrons in a partly filled degenerate level, so strains that split it were tried too, and led to this state.", "Parallel spins gain 105 meV per Mn on leaving the crystal's symmetry, under which the electrons share a degenerate level's orbitals equally. That comes from filling some of those orbitals rather than others, together with the distortion, and mostly from the filling if the atoms hardly move.", "The electrons with a U may settle in several states, and this is the lowest that a search found in this cell. A run that starts from free atoms' orbitals, with high parallel spins, ends instead in a metal. That lies 4 meV per atom above the lowest state that a search of the orbitals finds, with both on a starting guess that a learned potential had relaxed and DFT hadn't."]}}